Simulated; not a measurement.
{"formula": "Na2AuSb", "space_group": "Cmcm", "property": "doping limits", "method": {"name": "r²SCAN+rVV10 supercells of the charged native defects, at one k-point, corrected for their size, and set against HSE06's band edges", "program": "VASP 6.6.1, with our DFT code for the band edges and the permittivity, and pydefect 0.10.1 for the correction", "known_error": "Where two crystals' limits differed by 0.75 eV or more, the one with the lower value had reached the higher measured carrier density in 26 of 26 p-type pairs, mostly against three oxides, and 36 of 47 n-type ones, and in wide gaps the limits can be too hopeful by 0.7 eV or more."}, "notes": ["The limits are from vacancies of Na, Au and Sb; interstitial Na, Au and Sb; the antisites Sb on Na, Sb on Au, Na on Sb, Au on Sb and Au on Na. Net charges are in brackets, with any spin. With its electrons paired, each is taken at its usual charges, or, if it has none, at growing charges of both signs, up to one that is too great for it, and beyond 4 only as far as its ions' full charges lead. Unpaired electrons are tried where one of those states has a level for them. A listed state needn't be the defect's stable one anywhere in the gap, and at a high charge may include carriers that the host traps beside it. The supercell has 48 atoms, and its images lie 10.9 Å apart. There, at one mean-value k-point, away from Γ, VASP relaxed 91 defect structures with PBEsol, and then, with r²SCAN+rVV10, each defect's best at each charge that it held. A relaxation stops, often at its first step in the second functional, once it is predicted to gain under 4 meV more in the first or 8 meV in the second, and that gain is counted. One that runs out of steps may have up to 50 meV left. The size correction (after Kumagai and Oba) uses a static permittivity of 11 to 29 by axis.", "A limit is the Fermi level at which the first of these native defects costs nothing, and says nothing of whether a dopant dissolves or is shallow.", "The remaining notes are on the crystal's structure and ground state.", "Without spin–orbit coupling, a narrow gap in r²SCAN+rVV10 of a compound of Sb, Te, Hg or Tl can be too wide as well as too narrow.", "With spin–orbit coupling a gap in r²SCAN+rVV10 is usually too narrow, so it needn't be nearer the real one than the gap without."], "values": {"host_band_gap_eV": 0.67, "p_type_limit_above_valence_band_eV": -0.58, "n_type_limit_below_conduction_band_eV": -0.87, "growth_for_these_limits": "the best for each doping"}, "structure": {"cell": {"a": 9.181, "b": 7.519, "c": 5.82}, "sites": [["Na", "8g", 0.1784, 0.3365, 0.25], ["Au", "4a", 0, 0, 0], ["Sb", "4c", 0, 0.7019, 0.25]], "relaxed_in": "r²SCAN+rVV10", "starting_structure": "a measured one from the Crystallography Open Database"}, "ground_state": {"method": "r²SCAN+rVV10", "program": "our DFT code", "energy_above_hull_meV_per_atom": 0, "magnetic_order": "none"}, "notes_on_the_results": {"notes": ["Aligned by the mean electrostatic potential, HSE06's valence-band top lies 0.19 eV below r²SCAN+rVV10's, and its conduction-band bottom 0.02 eV below r²SCAN+rVV10's, whose gap is 0.49 eV with the supercell's settings. These values leave out spin–orbit coupling, which narrows the ground state's gap by 0.15 eV. The chemical potentials are bounded by the crystal's competing phases, calculated in our DFT code with r²SCAN+rVV10 at 0 K. Any lower form of its own formula is ignored.", "p-type limit: −0.58 eV, counted from the valence-band top into the gap, and so inside the band. Only with the Fermi level there would interstitial Na (+), Sb on Au (2+) and Au on Sb (2+) cost nothing. This is in the growth that favours p-type doping most, with chemical potentials, counted from the elements at 0 K, of −0.70 eV for Na, −0.42 eV for Au and −0.21 eV for Sb.", "In that growth, with the Fermi level at the valence-band top, the formation energies, in the order in which the donors would pin it, are 0.58 eV for interstitial Na (+), 1.16 eV for Sb on Au (2+), 1.16 eV for Au on Sb (2+), 1.97 eV for Sb on Na (3+, spin 1/2), 1.32 eV for Sb on Na (2+), 2.78 eV for Sb on Na (4+), 1.44 eV for Na on Sb (2+), 0.73 eV for interstitial Au (+), 3.24 eV for Sb on Au (4+), 2.44 eV for the Sb vacancy (3+), 2.48 eV for interstitial Sb (3+), 1.74 eV for the Sb vacancy (2+, spin 1/2), 1.87 eV for interstitial Sb (2+, spin 1/2), 1.95 eV for Au on Na (2+), 1.22 eV for the Sb vacancy (+), 1.34 eV for Sb on Au (+, spin 1/2), 1.45 eV for Au on Na (+, spin 1/2), 1.47 eV for Au on Sb (+, spin 1/2), 1.58 eV for Sb on Na (+, spin 1/2), 1.84 eV for interstitial Sb (+) and 1.97 eV for Na on Sb (+, spin 1/2). Where a defect costs more at a greater charge, by these energies it never takes that charge with the Fermi level in the gap. Interstitial Na (+) has 2 Au at 2.69 to 3.07 Å, 4 Na at 2.76 to 3.57 Å and 1 Sb at 3.01 Å, and one Na atom has moved 1.1 Å away from it.", "n-type limit: −0.87 eV, counted from the conduction-band bottom into the gap, and so inside the band. Only with the Fermi level there would the Na vacancy (−) cost nothing. This is in the growth that favours n-type doping most, with chemical potentials, counted from the elements at 0 K, of −0.47 eV for Na, −0.26 eV for Au and −0.83 eV for Sb, in equilibrium with solid NaAu₂ from the Materials Project and solid Na₃Sb from the Materials Project.", "In that growth, with the Fermi level at the conduction-band bottom, the formation energies, in the order in which the acceptors would pin it, are 0.87 eV for the Na vacancy (−), 0.98 eV for the Au vacancy (−), 3.21 eV for Au on Sb (3−, spin 1/2), 4.45 eV for Au on Sb (4−), 2.30 eV for Au on Sb (2−), 3.10 eV for Sb on Au (2−), 3.23 eV for Sb on Na (2−), 1.71 eV for Au on Sb (−, spin 1/2), 5.68 eV for interstitial Sb (3−), 2.03 eV for the Sb vacancy (−), 2.57 eV for Sb on Au (−, spin 1/2), 2.92 eV for Sb on Na (−, spin 1/2) and 3.16 eV for interstitial Sb (−). Where a defect costs more at a greater charge, by these energies it never takes that charge with the Fermi level in the gap. Around the Na vacancy (−), its 4 nearest Sb (at first 3.12 to 3.35 Å away) move about 0.05 Å outwards, its 3 nearest Na (at first 3.28 to 3.45 Å away) move about 0.3 Å inwards, and its 4 nearest Au (at first 3.35 to 3.51 Å away) move about 0.05 Å outwards.", "Interstitial Au (3+), interstitial Au (2+), Sb on Au (3+), Na on Sb (4+), Na on Sb (3+), Au on Sb (4+) and Au on Sb (3+) are left out, since each doesn't hold that charge here, and takes electrons from the valence band or from distant atoms. The Sb vacancy (3−), the Sb vacancy (2−), interstitial Sb (2−), Sb on Na (4−), Sb on Na (3−), Sb on Au (4−), Sb on Au (3−), Na on Sb (2−) and Na on Sb (−) are left out, since each doesn't hold that charge here, and gives electrons to the conduction band or to distant atoms. Whether a defect holds a charge was tested only in PBEsol or r²SCAN, so a state that is left out might be held with the Fermi level between r²SCAN's band edge and HSE06's. The p-type limit lies beyond r²SCAN's own band edge, so such a state could pin the Fermi level sooner. A hole or an electron in a wide orbital that is made of a band's own states is taken to move with that band's edge from r²SCAN to HSE06. The formation energies above include that change, which is 0.39 eV for the Sb vacancy (3+), 0.19 eV for the Sb vacancy (2+, spin 1/2), 0.39 eV for interstitial Sb (3+), 0.39 eV for Sb on Na (4+), 0.19 eV for Sb on Na (3+, spin 1/2), 0.78 eV for Sb on Au (4+), 0.39 eV for Au on Na (2+), 0.19 eV for Au on Na (+, spin 1/2), −0.04 eV for interstitial Sb (3−), −0.04 eV for Au on Sb (2−), −0.13 eV for Au on Sb (4−) and −0.11 eV for Au on Sb (3−, spin 1/2). Far inside a band, a charge state that wasn't calculated can form first. So may one that the defect doesn't hold at the band's edge. Such a limit can therefore be too hopeful, by up to about 1 eV."]}, "run_times": {"this_property": ["Our DFT code, r²SCAN single point, 2 runs (8 atoms): 9 s (48 k-points) and 17 s (192 k-points) on 4 vCPUs (Intel Xeon).", "Our DFT code, r²SCAN single point with band energies, 2 runs (8 atoms, 120 k-points): 19 s (bands at 64 k-points) and 23 s (bands at 118 k-points) on 4 vCPUs (AMD EPYC).", "Our DFT code, HSE06 single point with band energies (8 atoms, 105 k-points, bands at 7 k-points): 1.9 min on 16 vCPUs (AMD EPYC).", "Our DFT code, r²SCAN single point with band energies (8 atoms, 108 k-points, bands at 4 k-points): 11 s on 4 vCPUs (AMD EPYC).", "Our DFT code, r²SCAN DFPT Γ-point phonons, permittivity and Born charges with their ground state (8 atoms, 192 k-points, 1,200-point k-mesh for the density and further k-points of its own for the field's response): 1.8 min on 16 vCPUs (AMD EPYC).", "pydefect, finite-size charge corrections, 129 runs: 2 to 5 s each on 4 vCPUs, summing to 6.0 min.", "Its runs, timed or not, include those on the perfect crystal, and any on an element, but not those behind its hull of competing phases."]}}